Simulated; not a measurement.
{"formula": "CuAsS", "space_group": "Pnma", "property": "Seebeck coefficient against doping and temperature", "of": {"carriers": "electrons"}, "method": {"name": "Boltzmann equation at a constant relaxation time, on HSE06's bands with spin–orbit coupling, as our own script fitted them to its levels and r²SCAN's", "program": "The DFT code and BoltzTraP2 26.3.1", "known_error": "In our tests on five undoped semimetals at 300 K, it had the wrong sign in two, and missed the measured coefficients by 8 to 79 μV/K, while it gave another, Fe₂VAl, a false gap of about 1 eV. In our tests on 16 doped crystals with gaps under 1 eV in r²SCAN, it missed 66 measured coefficients by 20 μV/K in the median, and nine in ten by under 70."}, "notes": ["BoltzTraP2 interpolated the bands from 289 k-points that symmetry leaves distinct, and misses further points near the edges by about 3 meV.", "Each mass is that of one parabolic band with as many electrons and the same conductivity or Seebeck coefficient. Those are of the electrons alone, and count the undoped crystal's own among them.", "While one sign of carrier conducts, the coefficient depends on how the relaxation time changes with energy, and not on its length. The second set of values has scattering in proportion to the density of states, which in doped crystals missed measurements by more, nearly always falling short, and sometimes had the wrong sign.", "Doping only moves the Fermi level in the static crystal's bands, which is crude at 10²¹ per cm³. Phonon drag and polarons are left out, and whether the crystal can be so doped or so heated isn't calculated.", "The remaining notes are on the crystal's structure and ground state.", "r²SCAN puts Cu's and Ag's filled d levels too high, so such a compound's gap is typically 0.6 to 1.1 eV too narrow, and can close."], "caution": "Some of these results are doubtful; see the notes after them.", "values": {"net_doping_per_cm3": [1e+18, 1e+19, 1e+20, 1e+21], "seebeck_coefficient_microvolt_per_K": {"300 K": [-443, -258, -132, -35], "600 K": [-557, -393, -216, -67], "900 K": [-188, -408, -264, -92]}, "seebeck_coefficient_with_scattering_by_density_of_states_microvolt_per_K": {"300 K": [-344, -154, -39, -29], "600 K": [-433, -280, -128, -59], "900 K": [-72, -309, -195, -80]}, "seebeck_coefficient_by_axis_microvolt_per_K": {"a": {"300 K": [-423, -236, -99, 8], "600 K": [-487, -340, -160, -6], "900 K": [152, -273, -198, -47]}, "b": {"300 K": [-455, -270, -141, -39], "600 K": [-580, -407, -227, -73], "900 K": [-331, -438, -275, -97]}, "c": {"300 K": [-411, -227, -112, -17], "600 K": [-483, -356, -184, -31], "900 K": [120, -297, -225, -50]}}, "conductivity_over_relaxation_time_1e18_per_ohm_m_s": {"300 K": [0.097, 0.93, 7.5, 64], "600 K": [0.08, 0.75, 7.0, 63], "900 K": [0.31, 0.76, 6.7, 63]}, "conductivity_over_relaxation_time_by_axis_1e18_per_ohm_m_s": {"a": {"300 K": [0.043, 0.41, 2.7, 7.2], "600 K": [0.027, 0.25, 2.0, 6.8], "900 K": [0.13, 0.2, 1.5, 6.6]}, "b": {"300 K": [0.2, 2.0, 17, 170], "600 K": [0.18, 1.7, 17, 170], "900 K": [0.64, 1.8, 17, 170]}, "c": {"300 K": [0.049, 0.44, 2.9, 15], "600 K": [0.031, 0.28, 2.4, 14], "900 K": [0.16, 0.26, 2.0, 12]}}, "undoped_seebeck_coefficient_microvolt_per_K": {"300 K": -206, "600 K": -124, "900 K": -99}, "undoped_seebeck_coefficient_with_scattering_by_density_of_states_microvolt_per_K": {"300 K": -70, "600 K": 35, "900 K": 2}, "undoped_seebeck_coefficient_by_axis_microvolt_per_K": {"a": {"300 K": -295, "600 K": 104, "900 K": 239}, "b": {"300 K": -274, "600 K": -272, "900 K": -264}, "c": {"300 K": 67, "600 K": 197, "900 K": 204}}, "undoped_conductivity_over_relaxation_time_1e18_per_ohm_m_s": {"300 K": 2.9e-05, "600 K": 0.023, "900 K": 0.3}, "undoped_conductivity_over_relaxation_time_by_axis_1e18_per_ohm_m_s": {"a": {"300 K": 1.2e-05, "600 K": 0.0097, "900 K": 0.13}, "b": {"300 K": 5.7e-05, "600 K": 0.045, "900 K": 0.58}, "c": {"300 K": 1.8e-05, "600 K": 0.014, "900 K": 0.17}}, "undoped_carriers_of_each_sign_per_cm3": {"300 K": 170000000000000.0, "600 K": 1.7e+17, "900 K": 2.5e+18}, "fermi_level_above_the_conduction_band_bottom_eV": {"300 K": [-0.06, 0.0, 0.09, 0.31], "600 K": [-0.2, -0.08, 0.05, 0.31], "900 K": [-0.29, -0.19, 0.0, 0.3]}, "conductivity_mass_in_electron_masses": {"300 K": [0.29, 0.3, 0.37, 0.44], "600 K": [0.37, 0.38, 0.4, 0.44], "900 K": [0.41, 0.41, 0.42, 0.45]}, "seebeck_mass_in_electron_masses": {"300 K": [0.68, 0.73, 1.1, 1.2], "600 K": [1.0, 1.1, 1.2, 1.1], "900 K": [1.1, 1.2, 1.2, 1.1]}, "highest_power_factor_over_relaxation_time_1e10_W_per_m_K2_s": {"300 K": 15, "600 K": 40, "900 K": 64}, "doping_at_that_power_factor_per_cm3": {"300 K": 2e+20, "600 K": 3e+20, "900 K": 4e+20}, "seebeck_coefficient_at_that_power_factor_microvolt_per_K": {"300 K": -98, "600 K": -136, "900 K": -153}, "with_a_coefficient_of_at_least_100_microvolt_per_K": {"highest_power_factor_over_relaxation_time_1e10_W_per_m_K2_s": {"300 K": 15}, "doping_at_that_power_factor_per_cm3": {"300 K": 2e+20}, "seebeck_coefficient_at_that_power_factor_microvolt_per_K": {"300 K": -100}}, "gap_of_these_bands_eV": 0.57}, "structure": {"cell": {"a": 11.339, "b": 3.77, "c": 5.41}, "sites": [["Cu", "4c", 0.1741, 0.25, 0.0671], ["As", "4c", 0.0134, 0.25, 0.3486], ["S", "4c", 0.3317, 0.25, 0.3272]], "relaxed_in": "r²SCAN", "starting_structure": "a measured one from the Crystallography Open Database"}, "ground_state": {"method": "r²SCAN", "program": "dft", "energy_above_hull_meV_per_atom": 0, "magnetic_order": "none"}, "notes_on_the_results": {"notes": ["The bands are r²SCAN's, corrected by a fit to HSE06's own levels at 50 k-points. Near the edges the fit misses a point that is left out of it by about 10 meV, on average.", "The bands have a gap of 0.57 eV, against an overlap of 0.01 eV in r²SCAN with spin–orbit coupling. HSE06 was made self-consistent on a thin k-mesh, which can widen a narrow gap by about 0.05 eV.", "Within 0.3 eV of their bottom, the conduction bands have minima at a point near k = (0, 0, 0.31) (2 valleys). Here k is in the reciprocal axes of the conventional cell. Valleys with a barrier of under 15 meV between them count as one.", "If the real crystal has a gap, even HSE06 may leave it too narrow or closed, since the structure was relaxed without one, which can move the bonds that set it.", "The undoped crystal's own electrons and holes change the coefficient by 10 μV/K or more up to 10¹⁸ per cm³ at 600 K and up to 10¹⁹ at 900 K, and the second set's often at heavier doping and lower temperature too. Those values hang on the gap, and on giving electrons and holes the same relaxation time.", "The undoped values hang on the gap, and the coefficient above all on the assumption that electrons and holes have the same relaxation time. At 600 and 900 K the two sets disagree even in its sign, so the bands alone don't settle it. At 300 K they hold only for a perfect crystal, since a real one's defects can outnumber so few carriers. At 300 K the coefficient can be tens of μV/K off, since the sums count no state over 18 kT from the Fermi level.", "The values without an axis are for grains of all orientations side by side. It can conduct under 5% as well along a as it does at best, so the coefficient there is of little use, and a few carriers of the other sign can set it.", "The highest power factor is sought among the dopings of 10¹⁷ to 10²¹ per cm³ that give the coefficient the carriers' own sign, and leave the Fermi level within 0.5 eV of the gap. At 300 K its coefficient is under 100 μV/K in size, so the carriers' own conduction of heat would leave a poor thermoelectric."]}, "run_times": {"this_property": ["r²SCAN+SOC single point with band energies, 9 runs (12 atoms, 216 k-points): from 71 s (bands at 4 k-points) to 3.9 min (bands at 42 k-points) on 16 vCPUs (AMD EPYC), summing to 20 min.", "Gaussian-process model of a hybrid's correction to the bands, 4 runs: 1 to 2 s each on 4 vCPUs (AMD EPYC), summing to 6 s.", "HSE06+SOC single point with band energies, 4 runs (12 atoms, 18 k-points, light settings): from 9.4 min (bands at 9 k-points) to 16 min (bands at 12 k-points) on 16 vCPUs (AMD EPYC), summing to 54 min.", "BoltzTraP2, band interpolation and Boltzmann transport (12 atoms, 8 bands, 289 irreducible k-points): 6 s on 4 vCPUs (AMD EPYC).", "BoltzTraP2, band interpolation and search for valleys (12 atoms, 8 bands, 289 irreducible k-points): 5 s on 4 vCPUs (AMD EPYC).", "Together these used 20 vCPU-hours."]}}